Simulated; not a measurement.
{"property": "core-level binding energies and their shifts (XPS)", "surface": "bare Ru(0001)", "species": "SiCl2 (silicon dichloride), after a reaction on the surface. It is split into ClSi (bonded to the surface's Ru) and Cl (bonded to the surface's Ru). Within the adsorbate 1 Si–Cl bond opened.", "structure_from": "r²SCAN+rVV10 in our DFT code relaxed it, after a search with a learned potential. That search was for the whole adsorbate and met this product on the way, so other products may lie lower, and the barrier to it wasn't calculated. In that functional it lies at -4.71 eV from the clean slab and the free adsorbate.", "series": ["Core levels of the products of the adsorption of SiCl2 on the close-packed faces of bare metals, changing the metal", "Core levels of the products of the adsorption of SiCl2 on the metals, nitrides and oxides that meet in selective deposition, changing the surface", "Core levels of the products of the adsorption of SiCl2 on Ru(0001), changing how the surface is ended"], "slab": "The slab was cut from the bulk crystal, with 4 atomic layers. The lowest 2 are held at the bulk's places. Here its cell has 64 Ru, Si and 2 Cl in all, on 1.01 nm², which makes 0.99 of the added species per nm².", "definition": "A binding energy is the energy that takes one electron out of that atom's core shell, with the other electrons relaxed and the nuclei held, as in the main line of an X-ray photoelectron spectrum (XPS). It counts from the Fermi level. For a shift from a gas, the clean face's work function is added. A shift is this line less the other, so that a positive one is a higher binding energy. Its initial-state part is the change in the depth of the shell's Kohn–Sham level without a hole, and its final-state part is the rest, which is negative where the hole is better screened. Satellites, multiplets and vibrations are left out.", "method": "Plane-wave PAW DFT in VASP 6.6.1, in r²SCAN, RPBE and PBEsol, all on that one structure, with a cutoff of 450 eV, real-space projectors, Gaussian smearing of 0.15 eV, a shifted 3×3 mesh, and the Coulomb kernel cut off across the vacuum. The PAW files are Ru, Si_GW and Cl_GW. Each energy is the difference of two self-consistent total energies, with and without the hole (ΔSCF). The hole is spherical and has no spin, and the rest of the core is frozen. The runs have no spin. The electron goes to the Fermi level. Our own classical correction, for a charge and its mirror image with the calculated dipole, takes out the repulsion of the hole's periodic images. Charges are Bader's, from critic2, and count the hole's own. They're only a rough guide to a shift, since a hole makes its atom's basin swell, and the border between two atoms of one element moves easily. So a species' gain of Bader electrons overstates what the hole draws from the slab, most of all where its atom is bonded to the surface. A bond here is a distance within about 0.4 Å of the sum of two covalent radii.", "scale": "The calculation gives only differences, so each functional is made to match one measured line of each element, which no shift depends on: Si 2p3/2 at 107.1 eV in SiH4 gas (our estimate from the 107.3 eV that Ozaki et al., 2016 give for Si 2p, which we take for the doublet's centre); Cl 2p3/2 at 207.39 eV in HCl gas (as given by Beach, 1985); Ru 3d5/2 at 280 eV from the Fermi level in ruthenium (as given by the X-Ray Data Booklet).", "known_errors": "Our lab check was on faces of metals, clean and with atoms or small molecules. r²SCAN missed 19 measured shifts of the substrate's own top atoms by 0.07 eV on average, or 20% of their mean size (RPBE by 0.06 eV and PBEsol by 0.06 eV), and by 0.1 at most, and had the right sign in 15 of the 15 of 0.2 eV or more. It missed 34 binding energies by 0.20 eV on average, or 0.05% (RPBE by 0.26 eV and PBEsol by 0.27 eV), and by 0.7 at most. In a change of those from one species or surface to another it missed by 0.29 eV, or 23% of the changes' mean size. That met our own marks. It had no case like this one, with such a species on this sort of substrate, so these values' errors may be larger. On the molecules by which we chose the PAW files, r²SCAN's shifts differed on average from those of all-electron PySCF, whose whole core relaxes, by 0.18 eV for Si (7%; 6 molecules; 0.11 eV in the final-state part alone), 0.09 eV for Cl (3%; 7 molecules; 0.03 eV in the final-state part alone) and 0.34 eV for Ru (5%; 3 molecules; 0.07 eV in the final-state part alone). In tests on Al, Cu or Ru, a line moved by 0.02 eV on average and 0.07 at most with the holes twice as far apart, at the same coverage (6 holes, in PBEsol); by 0.01 eV on average and 0.02 at most with a finer k-mesh (6 holes, in PBEsol); by 0.04 eV on average and 0.14 at most with a cutoff of 600 eV and exact projectors (6 holes, in r²SCAN). At the top of a tall species the holes' distance moved one by 0.11 eV. No thicker slab of a metal was tested. No shift of a surface species from a free molecule was checked against measurements, and such a one also has the error of the face's vacuum level. The lines are for this coverage, and include the field of the species in the other cells. In three PBEsol tests outside metals, a quarter of the coverage moved a line by 0.14 to 0.37 eV, or 14 to 27% of the species' change to the vacuum level. A line also depends on its structure: bonds 0.02 Å shorter moved one molecule's Hf 4f by 0.22 eV.", "substrate": {"about": "Its own lines are of a hole in a supercell of 96 atoms of the bulk crystal, at the slab's calculated lattice. The scales' crystals have lattices of their own, so even a pure metal's line can differ a little from the one that sets its scale.", "binding_energy_eV": {"Ru 3d5/2": {"r²SCAN": 279.99, "RPBE": 280.0, "PBEsol": 279.99}}, "clean_face's_work_function_eV": {"r²SCAN": 5.05, "RPBE": 4.87, "PBEsol": 5.17}, "work_function_with_the_species_in_r²SCAN_eV": 5.16}, "lines": [{"line": "Si 2p3/2", "atom": "Si1", "which_is": "Si in ClSi, bonded to Cl, and to 3 Ru of the surface", "atoms_like_it_with_itself": 1, "bond_lengths_ang": {"Cl": [2.04], "surface Ru": [2.34, 2.35, 2.36]}, "height_over_the_clean_face's_outermost_heavy_atom_ang": 1.7, "binding_energy_eV": {"r²SCAN": 99.35, "RPBE": 99.39, "PBEsol": 99.51}, "shifts": [{"from": "free SiCl2's Si bonded to 2 Cl", "eV": {"r²SCAN": -4.83, "RPBE": -4.81, "PBEsol": -4.54}, "initial-state_part_in_r²SCAN_eV": -0.87, "final-state_part_in_r²SCAN_eV": -3.96}], "in_r²SCAN": {"bader_charge_without_and_with_the_hole_e": [1.22, 0.35], "species'_gain_of_bader_electrons_with_the_hole": 1.65, "correction_for_the_hole's_images_already_included_eV": 0.0}}, {"line": "Cl 2p3/2", "atom": "Cl2", "which_is": "Cl, bonded to 3 Ru of the surface", "atoms_like_it_with_itself": 1, "bond_lengths_ang": {"surface Ru": [2.45, 2.47, 2.5]}, "height_over_the_clean_face's_outermost_heavy_atom_ang": 1.9, "binding_energy_eV": {"r²SCAN": 198.79, "RPBE": 198.87, "PBEsol": 198.92}, "shifts": [{"from": "free SiCl2's Cl bonded to Si", "eV": {"r²SCAN": -2.3, "RPBE": -2.32, "PBEsol": -2.05}, "initial-state_part_in_r²SCAN_eV": 0.92, "final-state_part_in_r²SCAN_eV": -3.22}], "in_r²SCAN": {"bader_charge_without_and_with_the_hole_e": [-0.46, -0.03], "species'_gain_of_bader_electrons_with_the_hole": 0.61, "correction_for_the_hole's_images_already_included_eV": -0.01}}, {"line": "Cl 2p3/2", "atom": "Cl3", "which_is": "Cl in ClSi, bonded to Si", "atoms_like_it_with_itself": 1, "bond_lengths_ang": {"Si": [2.04]}, "height_over_the_clean_face's_outermost_heavy_atom_ang": 3.8, "binding_energy_eV": {"r²SCAN": 198.85, "RPBE": 198.9, "PBEsol": 198.87}, "shifts": [{"from": "free SiCl2's Cl bonded to Si", "eV": {"r²SCAN": -2.23, "RPBE": -2.29, "PBEsol": -2.11}, "initial-state_part_in_r²SCAN_eV": 0.12, "final-state_part_in_r²SCAN_eV": -2.35}], "in_r²SCAN": {"bader_charge_without_and_with_the_hole_e": [-0.74, -0.08], "species'_gain_of_bader_electrons_with_the_hole": 0.9, "correction_for_the_hole's_images_already_included_eV": -0.09}}, {"line": "Ru 3d5/2", "atom": "Ru4", "which_is": "surface Ru bonded to 9 Ru, and to Cl of the species", "atoms_like_it_with_itself": 3, "bond_lengths_ang": {"Ru": "2.58 to 2.75", "species Cl": [2.45]}, "height_over_the_clean_face's_outermost_heavy_atom_ang": 0.0, "binding_energy_eV": {"r²SCAN": 279.74, "RPBE": 279.76, "PBEsol": 279.78}, "shifts": [{"from": "the substrate's own line", "eV": {"r²SCAN": -0.25, "RPBE": -0.24, "PBEsol": -0.21}, "initial-state_part_in_r²SCAN_eV": -0.2, "final-state_part_in_r²SCAN_eV": -0.05}], "in_r²SCAN": {"bader_charge_without_and_with_the_hole_e": [0.08, -0.2], "correction_for_the_hole's_images_already_included_eV": 0.0}}, {"line": "Ru 3d5/2", "atom": "Ru5", "which_is": "surface Ru bonded to 9 Ru, and to Si of the species", "atoms_like_it_with_itself": 3, "bond_lengths_ang": {"Ru": "2.59 to 2.84", "species Si": [2.36]}, "height_over_the_clean_face's_outermost_heavy_atom_ang": 0.0, "binding_energy_eV": {"r²SCAN": 279.59, "RPBE": 279.6, "PBEsol": 279.6}, "shifts": [{"from": "the substrate's own line", "eV": {"r²SCAN": -0.4, "RPBE": -0.4, "PBEsol": -0.4}, "initial-state_part_in_r²SCAN_eV": -0.38, "final-state_part_in_r²SCAN_eV": -0.02}], "in_r²SCAN": {"bader_charge_without_and_with_the_hole_e": [-0.23, -0.5], "range_of_the_like_atoms'_initial-state_shifts_from_this_one_eV": [-0.08, 0.01], "correction_for_the_hole's_images_already_included_eV": 0.0}}], "agreement_of_the_functionals": {"shifts_whose_sign_they_agree_on": 5, "shifts_whose_sign_they_disagree_on": 0, "their_mean_span": "0.16 eV, or 8% of the shifts' mean size"}, "clean_face's_top_atoms'_binding_energies_in_r²SCAN_eV": ["Ru bonded to 9 Ru, 0.0 Å deep: 279.65", "Ru bonded to 12 Ru, 2.0 Å deep: 280.16"], "structure": {"about": "In Å, with z along the outward normal. The atoms with lines are numbered, and the rest of the species and the slab's nearest atoms follow.", "cell_ang": [[10.788, 0.0, 0.0], [-5.394, 9.343, 0.0], [0.0, 0.0, 21.0]], "atoms": ["Si1 0.00 0.00 0.00", "Cl2 -2.74 3.17 0.21", "Cl3 -0.02 0.02 2.04", "Ru4 -4.06 3.92 -1.72", "Ru5 -1.44 -0.81 -1.69", "Ru 1.41 -0.81 -1.69", "Ru 0.01 1.63 -1.69", "Ru -1.37 3.90 -1.72", "Ru -2.73 1.59 -1.73", "Ru -5.41 4.68 -3.77", "Ru -4.07 2.36 -3.78", "Ru -1.35 -2.32 -3.79", "Ru -2.71 0.02 -3.78", "Ru -2.71 4.69 -3.78", "Ru -2.71 -3.09 -1.73", "Ru -4.06 -0.77 -1.73", "Ru -0.02 0.02 -3.77", "Ru -5.42 6.24 -1.73", "Ru -6.78 3.91 -1.73", "Ru -2.71 6.29 -1.74", "Ru -5.44 1.54 -1.73", "Ru -8.09 1.59 -1.73"]}, "run_times": ["the ground state of a slab in VASP, in PBEsol and then RPBE and then r²SCAN (67 atoms): 1,987 s on 16 vCPUs (Intel Xeon).", "a core hole of a slab in VASP, in PBEsol and then RPBE and then r²SCAN, 5 runs (67 atoms): 1,203 to 2,192 s each on 16 vCPUs (AMD EPYC)."]}